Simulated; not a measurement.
{"formula": "La3Ni2Sn4", "space_group": "C2/m", "property": "orbital make-up of the electronic states", "method": {"name": "r²SCAN, with Löwdin's projections of the states", "program": "our DFT code", "known_error": "In our tests on 61 crystals, our DFT code and VASP agreed within 0.05 eV on a centre and 1 point on a share nine times in ten, but another choice of orbitals often changes a share by 10 to 60% of itself, and typically moves a centre by 0.1 eV, or by 0.3 for an early metal's d and 0.7 for a metal's p."}, "notes": ["Our DFT code projects the states on free atoms' orbitals, made orthogonal by Löwdin's method, and our own script averages over energy, so counts and shares are approximate.", "A shell's centre is the mean energy of the middle 80% of its filled states, over all its element's atoms, and its marks are the means around their 10% and 90% points. Its count includes its share of the bonds, so a formally empty shell has one too.", "Energies are from the Fermi level, and states are counted down to −12 eV, or −17 for La 5d, Sn 5s and Sn 5p. A shell may have gaps between its marks, so its centre is a mean and needn't be a level. Weight in a distant band can pull a mark far out, and the centre too.", "Densities of states are of both spins, and are converged to about 5%, except beside narrow peaks and in dips. Those at the Fermi level are averaged over about 0.1 eV, so beside a steep edge they take in its tail.", "The rest of the states lies in shells that aren't named, such as most elements' outer s, or in no orbital, as between the atoms. Most metals' empty p shells aren't projected on, so their neighbours' counts and shares take in part of that weight.", "The d shell of La is wide enough to take in part of the neighbours' states, so its weight in the filled states and at the Fermi level can be too high.", "The f shell of La is empty in the free atom, so its count is mixed in from other states, and its weight in the filled states and at the Fermi level depends much on the projection.", "These states are calculated without spin–orbit coupling, which would split Sn 5p."], "structure": {"cell": {"a": 11.848, "b": 4.575, "c": 8.898, "beta": 100.49}, "sites": [["La", "2a", 0, 0, 0], ["La", "4i", 0.3478, 0, 0.342], ["Ni", "4i", 0.4056, 0, 0.7215], ["Sn", "4i", 0.0688, 0, 0.3789], ["Sn", "4i", 0.2789, 0, 0.9151]], "relaxed_in": "r²SCAN", "starting_structure": "a calculated one from the Alexandria database"}, "values": {"filled_shells": {"La 5d": {"electrons_per_atom": 2.1, "centre_eV": -1.91, "lower_mark_eV": -6.4, "upper_mark_eV": -0.3}, "La 4f": {"electrons_per_atom": 0.2, "centre_eV": -1.21, "lower_mark_eV": -3.8, "upper_mark_eV": -0.2}, "Ni 3d": {"electrons_per_atom": 8.9, "centre_eV": -1.43, "lower_mark_eV": -2.4, "upper_mark_eV": -0.6}, "Sn 5s": {"electrons_per_atom": 1.4, "centre_eV": -7.37, "lower_mark_eV": -8.9, "upper_mark_eV": -4.1}, "Sn 5p": {"electrons_per_atom": 2.9, "centre_eV": -2.15, "lower_mark_eV": -4.8, "upper_mark_eV": -0.5}}, "states_at_the_fermi_level_per_eV_per_atom": 0.55, "mean_states_per_eV_per_atom_in_ranges_from_the_fermi_level": {"−1.5 to 0 eV": 1.37, "−0.3 to 0 eV": 0.87, "0 to 0.3 eV": 0.37, "0 to 1.5 eV": 0.44}, "shares_at_the_fermi_level_percent": {"La 5d": 34, "Ni 3d": 28, "Sn 5p": 28, "La 4f": 4, "Sn 5s": 1, "the rest": 5}, "states_at_the_fermi_level_per_eV_per_atom_of_its_element": {"La 5d": 0.57, "La 4f": 0.064, "Ni 3d": 0.69, "Sn 5s": 0.017, "Sn 5p": 0.35}}, "ground_state": {"method": "r²SCAN", "program": "our DFT code", "energy_above_hull_meV_per_atom": 32, "magnetic_order": "none"}, "notes_on_the_results": {"notes": ["Within 1.5 eV of the Fermi level the density of states, per eV and atom and averaged over about 0.1 eV, is highest (2.63) at −1.25 eV. It stays above half of that from −1.73 to −1.02 eV, which reaches beyond those 1.5 eV. Within 1.5 eV of the Fermi level it is lowest (0.31) at +1.25 eV."]}, "run_times": {"this_property": ["Our DFT code, r²SCAN single point with density of states (9 atoms, 256 k-points, 2,048-point k-mesh for the density of states): 65 s on 16 vCPUs (Intel Xeon)."]}}